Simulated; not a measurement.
{"formula": "CdTiO3", "space_group": "Pnma", "property": "band gap under pressure", "method": {"name": "r²SCAN, from cells of slightly less and more volume with the shape and atoms relaxed, at 0 K", "program": "dft", "known_error": "In our tests of r²SCAN on nine mostly stiff crystals without moments, the gap's dE/d ln V was on average 1.0 eV from the measured one and its dE/dP 7 meV per GPa, though a soft crystal's error per GPa can be many times that."}, "notes": ["The remaining notes are on the crystal's structure and ground state.", "A real form can lie above another if it is made at high pressure or temperature. DFT can also misrank two forms, as r²SCAN puts rutile above anatase, and hcp Co above bcc.", "The gap in r²SCAN is typically 20 to 30% too narrow, by our tests."], "caution": "The crystal's structure or ground state is in some doubt; see the notes after the results.", "structure": {"cell": {"a": 5.426, "b": 7.623, "c": 5.307}, "sites": [["Cd", "4c", 0.0405, 0.25, 0.4908], ["Ti", "4a", 0, 0, 0], ["O", "4c", 0.4713, 0.25, 0.5912], ["O", "8d", 0.2035, 0.5477, 0.7009]], "relaxed_in": "r²SCAN", "starting_structure": "a calculated one from the Materials Project"}, "values": {"gap_slope_with_pressure_meV_per_GPa": 11.5, "gap_slope_with_log_volume_eV": -2.43, "least_direct_gap_slope_with_log_volume_eV": -2.43, "hydrostatic_bulk_modulus_GPa": 211}, "measured": ["Measured: bulk modulus 212 GPa (perovskite, adiabatic aggregate value).", "Measured: bulk modulus 212 GPa (perovskite, isotropic aggregate)."], "ground_state": {"method": "r²SCAN", "program": "dft", "energy_above_hull_meV_per_atom": 27, "band_gap_eV": 2.61, "magnetic_order": "none"}, "notes_on_the_results": {"notes": ["With 2% less and more volume (steps of 0.02 in ln V), and the shape and atoms relaxed, the pressure changes by +4.41 and −4.04 GPa, which is a bulk modulus of 211 GPa. Each 1% of volume changes a by 0.33%, b by 0.35% and c by 0.32%.", "The r²SCAN gap changes by +48 meV when squeezed and by −49 meV when stretched, so dE/d ln V is −2.43 eV and dE/dP is 11.5 meV per GPa.", "The gap stays direct, so the least direct gap has nearly the same slope.", "The remaining notes are on the crystal's structure and ground state.", "The crystal lies 27 meV per atom above another structure of this formula, one from the Materials Project in space group R-3."]}, "run_times": {"this_property": ["r²SCAN relaxation in a fixed cell, 6 runs (20 atoms, 200 k-points): from 11 s (1 step) to 24 s (4 steps) on 16 vCPUs (Intel Xeon), summing to 1.9 min.", "r²SCAN single point with band energies (20 atoms, 54 k-points, bands at 42 k-points): 18 s on 4 vCPUs (Intel Xeon).", "r²SCAN single point with band energies, 2 runs (20 atoms, 36 k-points, bands at 54 k-points): 9 to 13 s each on 16 vCPUs (Intel Xeon).", "Together these used 37 vCPU-minutes."]}}